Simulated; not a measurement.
{"formula": "VO2F", "space_group": "Pnma", "property": "lattice thermal conductivity", "of": {"temperature_K": 300}, "method": {"name": "the phonons' Boltzmann equation with three-phonon, four-phonon and isotope scattering, and wave-like tunnelling between branches, on forces from r²SCAN+rVV10", "program": "The DFT code, phono3py 4.13 and FourPhonon 1.3, with our own scripts for the force constants", "known_error": "In our test of r²SCAN+rVV10 near 300 K on 14 crystals of layers or chains, and none of molecules, it was typically a factor of 1.4 from the measured value, and mostly too high."}, "notes": ["The crystal is taken as perfectly ordered, and any mixing of its elements on one kind of site, as in a solid solution, would usually lower the conductivity, and greatly if their masses differ widely.", "The conductivity is a mean over directions, for the perfect lattice as it is at 0 K, whether or not that survives to this temperature.", "The force constants were fitted to the forces in 86 randomly displaced supercells, with Born charges found by perturbation theory with r²SCAN.", "Across weak bonds the value is the least sure: in three layered crystals, other random supercells moved it by 11 to 24%, and the ratio of the best direction to the worst by up to 37%.", "The strongest bonds set the cubic forces' share, which says little of a loosely held atom.", "The carriers' medians are weighted by the heat that each mode carries, and that of the free path needn't be the product of the other two. These medians follow whichever modes still carry the heat, so more scattering can raise them.", "The carriers' speed along a direction is only its part that way, and the figures that name no direction are of the mean.", "Branches are counted from the lowest at each wavevector.", "The phonons' mesh has 495 wavevectors, and a listed mode's share of the heat is that of all its equivalent wavevectors together. The modes nearest Γ also stand for the longer waves that the mesh misses, so their shares, and those of the lowest frequencies, depend on the mesh. The four-phonon rates are sampled at random, so the lifetime and share of a mode that is scattered mostly that way can be far off.", "Tunnelling between branches is in the conductivity, and is left out of the shares of the heat and of the medians.", "An element's sites are numbered in the order in which the structure lists them.", "Wavevectors q are in the reciprocal axes of the conventional cell.", "The remaining notes are on the crystal's structure and ground state.", "In our tests on thirteen oxides of pentavalent V, the gap in r²SCAN was from 13% narrower than the measured one to 30% wider, and more often wider."], "structure": {"cell": {"a": 12.562, "b": 3.554, "c": 4.208}, "sites": [["V", "4c", 0.0924, 0.25, 0.1109], ["O", "4c", 0.0927, 0.25, 0.484], ["O", "4c", 0.4373, 0.25, 0.5027], ["F", "4c", 0.2253, 0.25, 0.0048]], "relaxed_in": "r²SCAN+rVV10", "starting_structure": "a calculated one from the Materials Project"}, "values": {"conductivity_W_per_m_K": 4.7, "conductivity_by_axis_W_per_m_K": {"a": 1.5, "b": 9.7, "c": 3.0}, "isotopically_pure_conductivity_W_per_m_K": 4.7, "conductivity_in_100_nm_grains_W_per_m_K": 4.1, "conductivity_by_axis_within_one_100_nm_grain_W_per_m_K": {"a": 1.2, "b": 8.3, "c": 2.6}, "frequency_below_which_heat_is_carried_in_100_nm_grains_cm-1": {"50%": 100, "90%": 515}, "percent_of_heat_by_the_lowest_three_branches_in_100_nm_grains": 35, "lattice_thermal_diffusivity_mm2_per_s": 1.8, "isochoric_heat_capacity_MJ_per_m3_K": 2.56, "heat_carriers": {"median_free_path_nm": 9.0, "median_speed_km_per_s": 2.9, "median_lifetime_ps": 3.1, "percent_of_heat_capacity_that_carries_half_the_heat": 3.4}, "heat_carriers_along_the_best_direction": {"median_speed_km_per_s": 3.0, "median_lifetime_ps": 3.1, "percent_of_heat_capacity_that_carries_half_the_heat": 2.5}, "heat_carriers_along_the_worst_direction": {"median_speed_km_per_s": 1.7, "median_lifetime_ps": 6.0, "percent_of_heat_capacity_that_carries_half_the_heat": 0.43}, "frequency_below_which_heat_is_carried_cm-1": {"50%": 92, "90%": 479}, "percent_of_heat_by_frequency_cm-1": {"0 to 100": 56, "100 to 200": 20, "200 to 300": 5, "300 to 400": 7, "400 to 500": 3, "500 to 600": 2, "600 to 700": 4, "over 700": 4}, "percent_of_heat_by_branch": {"1": 13, "2": 13, "3": 13, "4": 6, "5": 13, "6": 6, "7 to 48": 35}, "modes_that_carry_the_most_heat": [{"branch": 5, "at": "q = (1/3, 1/15, 1/11)", "equivalent_wavevectors": 8, "frequency_cm-1": 63, "speed_km_per_s": 5.7, "lifetime_ps": 6.4, "percent_of_heat": 2.6}, {"branch": 5, "at": "q = (1/3, 1/15, 0)", "equivalent_wavevectors": 4, "frequency_cm-1": 57, "speed_km_per_s": 6.2, "lifetime_ps": 8.0, "percent_of_heat": 2.2}, {"branch": 3, "at": "q = (0, 1/15, 1/11)", "equivalent_wavevectors": 4, "frequency_cm-1": 55, "speed_km_per_s": 6.4, "lifetime_ps": 8.2, "percent_of_heat": 2.0}, {"branch": 3, "at": "q = (0, 1/15, 0)", "equivalent_wavevectors": 2, "frequency_cm-1": 47, "speed_km_per_s": 7.2, "lifetime_ps": 13, "percent_of_heat": 1.9}, {"branch": 1, "at": "q = (0, 1/15, 0)", "equivalent_wavevectors": 2, "frequency_cm-1": 21, "speed_km_per_s": 3.4, "lifetime_ps": 42, "percent_of_heat": 1.4}, {"branch": 3, "at": "q = (0, 0, 1/11)", "equivalent_wavevectors": 2, "frequency_cm-1": 23, "speed_km_per_s": 3.2, "lifetime_ps": 32, "percent_of_heat": 1.2}, {"branch": 1, "at": "q = (1/3, 1/15, 1/11)", "equivalent_wavevectors": 8, "frequency_cm-1": 32, "speed_km_per_s": 2.6, "lifetime_ps": 12, "percent_of_heat": 1.0}, {"branch": 2, "at": "q = (1/3, 1/15, 0)", "equivalent_wavevectors": 4, "frequency_cm-1": 31, "speed_km_per_s": 2.9, "lifetime_ps": 15, "percent_of_heat": 0.9}], "heat_capacity_weighted_anharmonic_linewidth_percent_of_frequency": 2.3, "cubic_forces_at_classical_thermal_displacements_percent_of_harmonic": 15, "four_phonon_percent_of_heat_carrying_phonons_scattering": 17, "tunnelling_percent_of_conductivity": 6}, "ground_state": {"method": "r²SCAN+rVV10", "program": "dft", "energy_above_hull_meV_per_atom": 8, "magnetic_order": "none"}, "notes_on_the_results": {"notes": ["The conductivity would be 25% higher without four-phonon scattering, and 4% lower in the relaxation-time approximation.", "Our own correction for the longest sound waves, which phono3py's mesh samples poorly, gives 8% of the conductivity.", "The grains' walls are taken to scatter every phonon. The conductivity in grains includes 0.30 W/(m K) of tunnelling, which was calculated again with the walls' scattering added to the modes' widths. The values by axis within one grain include tunnelling.", "Tunnelling isn't calculated again for the mean values without four-phonon scattering and with one isotope of each element, but is held at 0.30 W/(m K).", "By the fitted force constants, the lowest optical mode at Γ is 53 cm⁻¹, moving the atoms mostly along c, with 55% of its kinetic energy on V and 37% on O (19% on O2 and 17% on O1); and the lowest mode of the waves that double the cell, at q = (1/2, 0, 0), is 34 cm⁻¹, moving the atoms mostly along c, with 51% of its kinetic energy on V, 33% on O (17% on O2 and 16% on O1) and 16% on F. Under 40 cm⁻¹ the fit can be off by tens of cm⁻¹, and can hide a weak instability. A mode can be low because its atoms are heavy, so these shares needn't show which atom is held most loosely.", "A separate calculation of its harmonic spectrum, by frozen waves, found no imaginary mode at its own wavevectors.", "The remaining notes are on the crystal's structure and ground state.", "Another structure of this formula, one from the Materials Project in space group Cc, lies 8 meV per atom below the crystal."]}, "run_times": {"this_property": ["Drawing of randomly displaced supercells: 2 s on 4 vCPUs (Intel Xeon).", "r²SCAN+rVV10 single point, 74 runs: from 4 s (64 atoms, 4 k-points) to 16 s (64 atoms, 6 k-points) on 16 vCPUs, summing to 12 min.", "r²SCAN+rVV10 single point, 16 runs (48 atoms): from 9 s (4 k-points) to 16 s (6 k-points) on 4 vCPUs (AMD EPYC), summing to 3.4 min.", "r²SCAN DFPT permittivity and Born charges with their ground state (16 atoms, 100 k-points, further k-points of its own for the field's response): 22 s on 16 vCPUs (Intel Xeon).", "phono3py and FourPhonon, phonon Boltzmann transport with three-phonon scattering and randomly sampled four-phonon processes, after a fit of force constants to given forces (16 atoms, 495 three-phonon q-points): 3.3 min on 16 vCPUs (Intel Xeon).", "Together these used 4.4 vCPU-hours."]}}